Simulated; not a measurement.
{"formula": "LiYP4O12", "space_group": "C2/c", "property": "relaxed structure and formation energy", "method": {"name": "r²SCAN", "program": "dft", "known_error": "On oxides and halides in our tests, it missed measured formation enthalpies by 0.07 eV per atom and volumes by 1% on average. Its competing phases and elements may have used any of our builds. Put on one zero, their energies agreed within 0.13 meV per atom in nine of ten, but about one magnetic run in fifty ended in another state."}, "notes": ["A learned potential took the relaxation's first steps, and DFT finished it. No distortion of lower symmetry was looked for, except any that an order of spins or orbitals brings, so the crystal may be unstable against one.", "The hull is built from a list of measured and predicted phases of these elements, in the same method. Most of those were relaxed by a learned potential and then loosely by DFT, which in a few left the potential's cell as it was.", "In our tests the cohesive energies of 22 transition metals missed by 0.4 eV per atom on average, and a compound carries its elements' errors in proportion.", "A label such as P1 counts that element's sites, in the structure's order.", "The formation energy is relative to bcc Li, hcp Y (ferromagnetic in r²SCAN, unlike the real metal; the moments lower that metal by about 40 meV per Y atom), black P (measured enthalpies usually start from red P or else from white P, which lies higher) and O₂ molecules.", "Our list of phases has no other structure of this formula, so none was compared.", "The gap in r²SCAN is typically 20 to 30% too narrow, by our tests."], "values": {"formation_energy_eV_per_atom": -2.669, "energy_above_hull_meV_per_atom": 0, "cohesive_energy_eV_per_atom": 5.63, "band_gap_eV": 6.95, "gap_is_direct": false, "least_direct_gap_eV": 6.97, "density_g_per_cm3": 3.09, "volume_Å3_per_atom": 12.28, "magnetic_order": "none", "dimensions_of_bonding": 3, "is_polar": false, "nearest_neighbours_Å": {"P–O": 1.49, "Li–O": 1.96, "Y–O": 2.28}, "neighbours": {"Li": "6 O (2 at 1.96, 2 at 1.98 and 2 at 2.70 Å)", "Y": "8 O at 2.28 to 2.52 Å [distorted YO₈ triangular dodecahedron]", "P1 and P2": "4 O at 1.49 to 1.61 Å", "O1 and O2": "1 P at 1.49 to 1.50 Å, 1 Li at 1.96 to 1.98 Å and 1 Y at 2.41 to 2.52 Å", "O3 and O4": "1 P at 1.49 Å and 1 Y at 2.28 to 2.34 Å", "O5": "2 P at 1.59 and 1.61 Å (131° apart) and 1 Li at 2.70 Å", "O6": "2 P at 1.59 and 1.60 Å (135° apart)"}, "shortest_distances_of_other_pairs_Å": {"Li–P": 2.9, "Li–Y": 3.49}, "lowest_mixture_of_other_formulas": [{"formula": "YP3O9", "space_group": "P2_1/m", "share_of_atoms": 0.722, "formation_energy_eV_per_atom": -2.734, "structure_is_from": "the Materials Project"}, {"formula": "LiPO3", "space_group": "P2/c", "share_of_atoms": 0.278, "formation_energy_eV_per_atom": -2.458}], "energy_above_that_mixture_meV_per_atom": -12}, "measured": ["Measured: density 3.106 g/cm³ (single crystal, 298 K, single-crystal X-ray diffraction)."], "structure": {"cell": {"a": 16.26, "b": 7.025, "c": 9.581, "beta": 126.13}, "sites": [["Li", "4e", 0, 0.2065, 0.25], ["Y", "4e", 0, 0.7028, 0.25], ["P", "8f", 0.1372, 0.0531, 0.615], ["P", "8f", 0.1461, 0.3489, 0.1953], ["O", "8f", 0.0646, 0.0038, 0.4271], ["O", "8f", 0.0703, 0.4149, 0.2244], ["O", "8f", 0.1129, 0.2171, 0.683], ["O", "8f", 0.1279, 0.3833, 0.0261], ["O", "8f", 0.1567, 0.1245, 0.2338], ["O", "8f", 0.2449, 0.0792, 0.6477]], "relaxed_in": "r²SCAN", "before_relaxation": {"source": "a calculated one from the Materials Project", "space_group": "C2/c", "cell": {"a": 16.448, "b": 7.132, "c": 9.691, "beta": 126.06}, "sites": [["Li", "4e", 0, 0.2058, 0.25], ["Y", "4e", 0, 0.7031, 0.25], ["P", "8f", 0.1373, 0.0513, 0.6159], ["P", "8f", 0.146, 0.3493, 0.1945], ["O", "8f", 0.0661, 0.0033, 0.4286], ["O", "8f", 0.0716, 0.4158, 0.226], ["O", "8f", 0.1122, 0.2129, 0.6838], ["O", "8f", 0.1265, 0.3831, 0.0247], ["O", "8f", 0.1566, 0.1263, 0.2336], ["O", "8f", 0.2451, 0.0792, 0.6504]]}}, "notes_on_the_results": {"notes": ["Through its 6 O, Li shares edges with 2 Y and 2 P, and corners with 4 P. Through its 8 O, Y shares edges with 2 Li, and corners with 8 P. Through its 4 O, P1 shares corners with 2 Li, 2 Y and 2 P (P–O–P 131 to 135°). Through its 4 O, P2 shares an edge with 1 Li, and corners with 2 Y and 2 P (P–O–P 131 to 135°).", "The relaxed crystal is itself among the listed phases, one from the Materials Project, and the Materials Project or the COD lists a sample in its space group.", "No moments survive from a start with parallel spins.", "The band gap is indirect, from a point near k = (0, 0.31, 0) to Γ. At their nearest, the two edges' k-points lie 0.28 Å⁻¹ apart. The least direct gap lies at Γ. Here k is in the reciprocal axes of the conventional cell."]}, "run_times": {"relaxation_and_ground_state": ["The learned potential PET-MAD, first guess at the structure, which DFT may not use (36 atoms): 17 s on 4 vCPUs (AMD EPYC).", "r²SCAN single point, 2 runs (36 atoms): 10 s (24 k-points, spin-polarised) and 16 s (96 k-points) on 16 vCPUs (AMD EPYC).", "r²SCAN relaxation (36 atoms, 24 k-points, 7 steps): 15 s on 16 vCPUs (AMD EPYC).", "r²SCAN single point with band energies, 2 runs (36 atoms, 24 k-points): 8 s (bands at 15 k-points) and 16 s (bands at 77 k-points) on 16 vCPUs (AMD EPYC).", "Together these used 18 vCPU-minutes."]}}